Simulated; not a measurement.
{"formula": "BaGeO3", "space_group": "P2_12_12_1", "property": "point defect", "of": {"defect": "Cl on O's site", "site": ["O", "4a", 0.2443, 0.6156, 0.6757]}, "method": {"name": "r²SCAN supercell at one k-point, searched from several starting structures in PBEsol, relaxed in VASP, given its energies by single points in our DFT code, corrected for its size, and set against HSE06's band edges", "program": "VASP 6.6.1 for the supercells' structures, with our DFT code for their energies, our DFT code for the band edges and the permittivity, and pydefect 0.10.1 for the correction", "known_error": "Twenty donors' levels were 0.15 eV from measured ones on average, but the seven deeper than 0.1 eV were 0.4 off and the worst 1.4; formation energies were 0.5 eV off for Schottky and Frenkel pairs, nearly all in halides, and a like calculation of neutral oxygen vacancies was 0.8 eV off. All those tests but the oxygen vacancies' had VASP's energies for the supercells, and not our DFT code's. The cells weren't relaxed again in our DFT code, which would usually change the energies only slightly. A capture's relaxation and emission peak are more sensitive to that."}, "notes": ["The remaining notes are on the crystal's structure and ground state.", "A real form can lie above another if it is made at high pressure or temperature. DFT can also misrank two forms, as r²SCAN puts rutile above anatase, and hcp Co above bcc.", "The gap in r²SCAN is typically 20 to 30% too narrow, by our tests."], "caution": "Some of these results are doubtful; see the notes after them.", "values": {"host_band_gap_eV": 5.49, "stable_charges": [1, -1], "transition_levels": [{"charges": "+1/-1", "above_valence_band_eV": 3.6, "below_conduction_band_eV": 1.89}], "formation_energy_with_fermi_level_at_valence_band_top_eV": {"+1": -1.67, "0": 2.23, "-1": 5.53}, "formation_energy_with_fermi_level_in_mid_gap_eV": 1.07, "growth_for_these_energies": {"favours_the_defect": "most", "chemical_potentials_from_elements_at_0_K_eV": {"Cl": -2.44, "O": -2.82}, "in_equilibrium_with": ["elemental Ge", "solid BaGe₄O₉ from the Materials Project", "solid BaCl₂ from the Materials Project"]}, "capture_of_a_carrier": {"charge_before": -1, "captures": "hole", "zero_phonon_line_eV": 3.29, "relaxation_energy_eV": 1.41, "mean_phonon_energy_meV": 45, "huang_rhys_factor": null, "classical_barrier_to_nonradiative_capture_eV": null, "emission_peak_if_radiative_eV": 1.89, "emission_width_at_300_K_eV": 0.71}}, "structure": {"cell": {"a": 4.625, "b": 5.735, "c": 12.875}, "sites": [["Ba", "4a", 0.2237, 0.1828, 0.3606], ["Ge", "4a", 0.1742, 0.8074, 0.5762], ["O", "4a", 0.2099, 0.2865, 0.9492], ["O", "4a", 0.2368, 0.1026, 0.5884], ["O", "4a", 0.2443, 0.6156, 0.6757]], "relaxed_in": "r²SCAN", "starting_structure": "a calculated one from the Materials Project"}, "ground_state": {"method": "r²SCAN", "program": "our DFT code", "energy_above_hull_meV_per_atom": 15, "magnetic_order": "none"}, "notes_on_the_results": {"notes": ["Charges from +1 to −1 were calculated, in a supercell of 80 atoms whose images lie 10.9 Å apart. There, at one mean-value k-point, away from Γ, VASP relaxed eleven defect structures with PBEsol, and then, with r²SCAN, the best at each charge that the defect held. A relaxation stops, often at its first step in the second functional, once it is predicted to gain under 4 meV more in the first or 8 meV in the second, and that gain is counted. One that runs out of steps may have up to 50 meV left. The size correction (after Kumagai and Oba) uses a static permittivity of 10.2 to 11.7 by axis. Of three sites it is on the one that is lowest at a charge of +1, by 0.03 and 0.79 eV in PBEsol. Its other charges were started only there, and on another site its levels may differ.", "Aligned by the mean electrostatic potential, HSE06's valence-band top lies 0.80 eV below r²SCAN's, and its conduction-band bottom 0.34 eV above r²SCAN's, whose gap is 4.35 eV with the supercell's settings. Unless it is said below, a deep level stays put while those edges move, so its depth changes by that edge's shift.", "The formation energies and levels are from single points in our DFT code with r²SCAN, at the same k-point, on the structures that VASP relaxed: the perfect cell's and the defect's at charges of +1, 0 and −1. The elements' energies are our DFT code's too, as the chemical potentials are. The structures, the spins, the orbitals that decide which states count and the relaxation that follows a capture are VASP's. So are r²SCAN's own gap and band edges above, and the energy by which the perfect crystal traps a carrier, which therefore compares only roughly with the energies here.", "The level (+1/−1) takes more than one electron at once (negative U), and there the charge 0 lies 0.31 eV higher.", "At a charge of +1, it has 1 Ge at 2.21 Å and 2 Ba at 2.98 to 3.13 Å, where O had 1 Ge at 1.72 Å and 2 Ba at 2.65 to 2.84 Å, and lies 0.3 Å off the site. At a charge of −1, it has 5 O at 2.75 to 3.30 Å, 3 Ba at 2.95 to 3.00 Å and 1 Ge at 2.96 Å, where O had 1 Ge at 1.72 Å, 3 Ba at 2.65 to 2.99 Å and 1 O at 3.15 Å (of which 1 Ge is now 3.38 Å away), and lies 1.7 Å off the site.", "At a charge of −1 the defect can capture a hole from the valence-band top, which frees 3.29 eV. The atoms then move, by 7.4 amu^½ Å in mass-weighted distance, and give 1.41 eV to phonons, so the emission peaks at 1.89 eV. Of that relaxation, 0.38 eV is the correction for the cell's size, mostly for the ions' polarisation beyond it. The motion and its forces are only those within the cell. By the forces that set off that motion, the phonons' mean energy is 45 meV. That makes the band 0.59 eV wide at half its height in the cold, and 0.71 eV at 300 K. The classical barrier to capture and the Huang–Rhys factor are too sensitive to the small forces that were left on the initial structure to be given. Any error in HSE06's gap passes into these energies. This capture is at the level (0/−1), 3.29 eV above the valence-band top and 2.19 eV below the conduction-band bottom. That isn't among the levels above, since the state at a charge of 0 misses being stable by 0.31 eV where it comes nearest. In that state, with one unpaired electron and 78% of the atoms' spin on one Ge, one O and one Cl, it has 2 Ge at 2.81 to 3.23 Å, 3 Ba at 2.91 to 3.07 Å and 4 O at 2.97 to 3.38 Å, where O had 1 Ge at 1.72 Å, 3 Ba at 2.65 to 2.99 Å and 1 O at 3.15 Å, and lies 1.1 Å off the site. Stiff modes rule the phonons' mean energy, and far softer ones the atoms' motion, so a Huang–Rhys factor made from that energy couldn't be trusted. The hole is taken from its band's edge, though by this method it first traps itself in this crystal, by 0.87 eV, which would lower the zero-phonon line by as much. In our tests in GaN, this method's emission peaks were 0.15 to 0.9 eV too low.", "Cl₂ and O₂ are taken as no richer than at 1000 K and 1 bar, and all else is at 0 K. With the Fermi level less than 1.67 eV above the valence-band top its energy is below zero, so it would form until it had pushed the Fermi level back.", "Only the nearest neighbours are listed, so longer bonds may be left out. HSE06 often makes so wide a gap too narrow, by a few tenths of an eV or, in the widest, by over 2 eV, so levels may lie further from one edge or both than is given, and one just inside the true gap may be missed. The edges' error also passes into the formation energies of charged states, and of those with a shallow or localised carrier.", "The remaining notes are on the crystal's structure and ground state.", "The crystal lies 15 meV per atom above another structure of this formula, one from OQMD in space group C2/c."]}, "run_times": {"this_property": ["Our DFT code, r²SCAN single point, 5 runs: from 19 s (20 atoms, 24 k-points) to 72 s (80 atoms, 1 k-point, spin-polarised) on 4 vCPUs (Intel Xeon), summing to 3.5 min.", "Our DFT code, HSE06 single point with band energies (20 atoms, 18 k-points, bands at 2 k-points): 2.7 min on 16 vCPUs (Intel Xeon).", "Our DFT code, r²SCAN single point with band energies (20 atoms, 64 k-points, bands at 4 k-points): 25 s on 4 vCPUs (Intel Xeon 6975P-C).", "Our DFT code, r²SCAN DFPT Γ-point phonons, permittivity and Born charges with their ground state (20 atoms, 24 k-points, further k-points of its own for the field's response): 7.3 min on 4 vCPUs (Intel Xeon Platinum 8259CL).", "pydefect, finite-size charge corrections, 11 runs: 2 to 3 s each on 4 vCPUs (AMD EPYC), summing to 25 s.", "Its runs, timed or not, include those on the perfect crystal, and any on an element, but not those behind its hull of competing phases."]}}